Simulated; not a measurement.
{"material": "amorphous Si₅₉Al₃₂Ti₉ oxide", "family": "silicate glasses and oxynitrides", "design": {"base": "Si", "second": "Al", "second_percent": 32, "third": "Ti", "third_percent": 9, "fourth": null, "fourth_percent": 0, "nitrogen": 0}, "nominal_atomic_percent": {"Al": 11.27, "O": 64.79, "Si": 20.77, "Ti": 3.17}, "method": "One cell of this glass, which learned potentials quenched from the melt and DFT then relaxed. One cell's values scatter about the glass's. Springs kept the hot anions from pairing. So fast a quench leaves more disorder than a real glass has, and the composition may really crystallise or unmix. VASP then calculated the cells in r²SCAN+rVV10 at one k-point, without spin. A cell counts as relaxed if no force is over 0.15 eV/Å. A learned potential proposes how the ions follow a strain or a field, and directions in which it slides are pinned. That can leave one cell's modulus a fifth too high. The moduli are Voigt's averages, an upper bound. Neighbours are counted within 1.32 times the cation's usual distance to its three nearest anions, and their means are over the cations. The mean bond length averages each kind of bond's median. The formation energy is from the elements' crystals and molecules, whose runs had their own cutoff and k-meshes, with no correction. The electrons' responses are plain r²SCAN's. The spectrum is of independent electrons on a finer mesh, with the empty bands raised by HSE06's shift. Tauc's line is fitted where α is 30,000 to 100,000 per cm, and no gap is given where it ends well below the cells' lowest transitions. The index is at 633 nm, from ε∞ in a finite field, with that spectrum's dispersion.", "check_against_measurements": {"summary": "Against measurements on dense films and bulk glasses of oxides and oxynitrides, this method's mean error, and its root-mean-square error in a change, were: density 1% low and 5% (45 cases); Young's modulus 18% low and 21% (29 cases); index 1% high and 3% (34 cases); dielectric constant κ 3% low and 37% (76 cases); Tauc gap 13% low and 23% (31 cases, and 1 with no value). Over amorphous materials of all sorts, they were 1% high and 2% for 50 bond lengths, and 1% high and 13% for 53 coordination numbers. No formation energy or thermal conductivity was compared.", "properties": {"density": {"bar": "met", "least_change_taken_as_resolved": "12%"}, "Young's modulus": {"bar": "missed, with an error in a change of 21% (23% among films), against a bar of 11% and 64% for predicting no change", "least_change_taken_as_resolved": "26%"}, "refractive index": {"bar": "missed, with an error in a change of 4.1% among films, against a bar of 3.5% and 19% for predicting no change", "least_change_taken_as_resolved": "7%"}, "dielectric constant κ": {"bar": "missed, with an error in a change of 37% (45% among films), against a bar of 15% and 90% for predicting no change", "least_change_taken_as_resolved": "45%"}, "Tauc gap": {"bar": "missed, with an error in a change of 23%, against a bar of 9% and 39% for predicting no change", "least_change_taken_as_resolved": "26%"}, "mean bond length": {"bar": "missed, with an error in a change of 2.7% among films, against a bar of 2% and 22% for predicting no change", "least_change_taken_as_resolved": "4%"}, "mean coordination number": {"bar": "missed, with an error in a change of 13% (15% among films), against a bar of 10% and 69% for predicting no change", "least_change_taken_as_resolved": "17%"}}}, "atoms_in_the_cell": {"Al": 10, "O": 65, "Si": 21, "Ti": 4}, "density_g_per_cm3": 2.704, "youngs_modulus_gpa": 91.913, "mean_coordination": 4.343, "mean_bond_length_angstrom": 1.731, "formation_energy_ev_per_atom": -3.032, "static_dielectric_constant": 6.313, "refractive_index": 1.626, "tauc_gap_ev": 5.055, "bulk_modulus_gpa": 59.533, "shear_modulus_gpa": 36.982, "electronic_dielectric_constant": 2.596, "hse06_gap_between_levels_at_gamma_ev": 4.96, "failures": [], "structure_from_the_learned_potential": {"cubic_cell_side_angstrom": 10.893, "positions_angstrom": {"Al": [[2.241, 7.363, 4.168], [8.234, 2.951, 5.516], [7.141, 3.882, 7.914], [3.593, 6.327, 6.595], [1.661, 2.589, 2.1], [4.575, 8.557, 1.71], [2.272, 9.178, 2.05], [10.424, 10.629, 5.956], [10.29, 3.191, 0.587], [2.504, 5.37, 9.594]], "O": [[2.164, 3.059, 5.759], [3.187, 1.816, 1.936], [3.366, 7.847, 2.9], [0.865, 1.754, 3.44], [6.972, 6.689, 3.283], [2.379, 4.043, 3.235], [9.232, 5.459, 2.551], [2.124, 8.56, 8.664], [0.976, 6.012, 10.03], [2.229, 0.94, 10.031], [9.47, 1.664, 5.249], [7.985, 3.742, 4.0], [6.04, 9.601, 1.241], [8.83, 3.548, 7.301], [9.411, 7.859, 3.56], [3.162, 8.568, 0.446], [10.865, 4.102, 4.455], [1.443, 10.461, 1.315], [4.504, 2.308, 10.171], [6.714, 7.717, 9.328], [6.881, 4.685, 1.687], [2.791, 5.061, 7.672], [5.688, 0.51, 8.828], [2.433, 3.754, 10.245], [0.466, 3.881, 7.576], [8.886, 3.03, 1.544], [6.649, 1.137, 0.316], [2.708, 2.428, 8.078], [7.189, 9.579, 4.682], [4.535, 9.172, 9.213], [0.466, 9.339, 6.578], [4.587, 5.335, 2.665], [7.562, 7.789, 6.829], [6.913, 1.547, 4.995], [3.391, 0.715, 4.419], [0.534, 4.082, 1.769], [6.875, 2.817, 9.194], [3.53, 10.592, 7.243], [8.262, 9.636, 10.642], [10.699, 10.598, 10.229], [4.623, 1.863, 6.432], [0.564, 1.879, 0.786], [3.472, 5.708, 4.941], [8.704, 10.316, 6.46], [2.359, 7.6, 6.078], [0.344, 7.031, 7.69], [7.921, 0.201, 2.518], [3.656, 6.643, 9.665], [6.871, 5.506, 8.141], [4.802, 3.359, 4.316], [9.996, 10.293, 4.157], [10.046, 3.208, 9.771], [3.772, 10.106, 2.358], [5.579, 7.157, 1.149], [5.518, 0.94, 2.698], [0.933, 0.891, 6.115], [9.587, 5.556, 8.845], [10.17, 8.005, 9.979], [8.226, 7.374, 1.128], [5.027, 7.035, 7.169], [1.058, 6.303, 3.488], [10.157, 9.215, 1.544], [6.017, 9.782, 6.976], [1.115, 8.81, 3.419], [6.606, 3.545, 6.267]], "Si": [[10.698, 6.696, 9.187], [2.018, 3.651, 7.245], [1.323, 8.236, 7.27], [8.488, 6.893, 2.669], [5.968, 1.705, 9.857], [3.331, 8.217, 9.73], [1.019, 0.465, 0.106], [4.913, 10.244, 8.05], [6.544, 0.26, 1.646], [2.98, 2.339, 9.71], [9.97, 4.032, 8.414], [3.918, 0.743, 2.861], [7.407, 9.314, 6.306], [10.406, 9.069, 3.137], [6.507, 7.006, 7.849], [5.643, 2.525, 5.426], [5.987, 5.939, 2.182], [8.228, 4.132, 2.478], [0.789, 4.783, 3.244], [9.842, 9.347, 10.835], [3.827, 4.556, 3.838]], "Ti": [[2.966, 1.051, 6.155], [8.126, 0.19, 4.315], [0.389, 2.352, 4.955], [7.066, 8.292, 0.085]]}}, "structure_relaxed_by_dft": {"cubic_cell_side_angstrom": 10.87, "positions_angstrom": {"Al": [[2.228, 7.36, 4.169], [8.219, 2.941, 5.507], [7.129, 3.876, 7.89], [3.583, 6.318, 6.581], [1.663, 2.593, 2.09], [4.57, 8.538, 1.728], [2.268, 9.151, 2.047], [10.398, 10.633, 5.954], [10.281, 3.181, 0.562], [2.505, 5.354, 9.59]], "O": [[2.174, 3.065, 5.728], [3.191, 1.826, 1.934], [3.364, 7.833, 2.916], [0.855, 1.748, 3.421], [6.946, 6.66, 3.28], [2.358, 4.034, 3.221], [9.213, 5.437, 2.557], [2.115, 8.535, 8.656], [0.975, 6.003, 10.016], [2.25, 0.916, 10.012], [9.456, 1.646, 5.258], [7.966, 3.688, 3.97], [6.039, 9.578, 1.264], [8.812, 3.546, 7.264], [9.383, 7.848, 3.564], [3.153, 8.543, 0.458], [10.829, 4.098, 4.453], [1.441, 10.437, 1.319], [4.507, 2.321, 10.127], [6.701, 7.715, 9.304], [6.865, 4.668, 1.666], [2.792, 5.053, 7.659], [5.682, 0.505, 8.805], [2.416, 3.738, 10.232], [0.462, 3.886, 7.526], [8.872, 3.015, 1.509], [6.629, 1.137, 0.32], [2.676, 2.415, 8.057], [7.177, 9.552, 4.665], [4.529, 9.153, 9.207], [0.469, 9.341, 6.569], [4.564, 5.313, 2.645], [7.557, 7.757, 6.812], [6.894, 1.53, 5.01], [3.387, 0.72, 4.418], [0.521, 4.078, 1.755], [6.895, 2.799, 9.164], [3.518, 10.562, 7.229], [8.235, 9.636, 10.622], [10.682, 10.579, 10.198], [4.599, 1.89, 6.448], [0.581, 1.88, 0.773], [3.467, 5.682, 4.939], [8.684, 10.29, 6.453], [2.352, 7.585, 6.065], [0.335, 7.015, 7.668], [7.929, 0.21, 2.51], [3.661, 6.621, 9.655], [6.83, 5.489, 8.136], [4.787, 3.334, 4.293], [9.98, 10.28, 4.16], [10.05, 3.185, 9.725], [3.764, 10.089, 2.356], [5.564, 7.146, 1.144], [5.518, 0.942, 2.709], [0.938, 0.911, 6.112], [9.558, 5.54, 8.829], [10.143, 7.991, 9.962], [8.213, 7.356, 1.128], [5.01, 7.041, 7.152], [1.051, 6.298, 3.485], [10.127, 9.205, 1.544], [6.001, 9.75, 6.955], [1.112, 8.794, 3.418], [6.59, 3.552, 6.243]], "Si": [[10.67, 6.682, 9.17], [2.016, 3.65, 7.218], [1.317, 8.226, 7.255], [8.465, 6.874, 2.673], [5.969, 1.703, 9.829], [3.327, 8.195, 9.719], [1.028, 0.459, 0.103], [4.904, 10.215, 8.034], [6.543, 0.262, 1.65], [2.976, 2.328, 9.688], [9.952, 4.023, 8.379], [3.913, 0.747, 2.861], [7.395, 9.284, 6.293], [10.379, 9.058, 3.137], [6.489, 6.993, 7.834], [5.624, 2.517, 5.421], [5.965, 5.918, 2.166], [8.21, 4.105, 2.454], [0.766, 4.783, 3.231], [9.814, 9.337, 10.811], [3.81, 4.535, 3.826]], "Ti": [[2.957, 1.05, 6.154], [8.107, 0.19, 4.308], [0.391, 2.357, 4.94], [7.052, 8.282, 0.088]]}}, "run_times": ["melt and quench on the learned potential PET-MAD-S 1.6, 3 runs (102 atoms): 4,307 to 4,363 s each on 4 vCPUs (AMD EPYC).", "r²SCAN+rVV10 relaxation in VASP, 6 runs (97 to 102 atoms): 253 to 1,231 s each on 16 vCPUs (AMD EPYC, Intel Xeon).", "r²SCAN response to a field in VASP, 4 runs (100 to 102 atoms): 703 to 1,013 s each on 16 vCPUs (Intel Xeon).", "r²SCAN response to a field in VASP (again, by damped steps, as the Born charges had missed their sum rule), 3 runs (102 atoms): 1,058 to 3,165 s each on 16 vCPUs (AMD EPYC, Intel Xeon).", "r²SCAN+rVV10 force constants in VASP, 4 runs (100 to 102 atoms): 475 to 789 s each on 16 vCPUs (Intel Xeon).", "r²SCAN+rVV10 elastic constants in VASP, 6 runs (97 to 102 atoms): 784 to 1,452 s each on 16 vCPUs (AMD EPYC, Intel Xeon).", "HSE06 levels in VASP, 4 runs (100 to 102 atoms): 109 to 209 s each on 16 vCPUs (AMD EPYC, Intel Xeon).", "r²SCAN optical spectrum in VASP, 4 runs (100 to 102 atoms): 486 to 738 s each on 16 vCPUs (AMD EPYC, Intel Xeon).", "melt and quench on the learned potential PET-MAD-S 1.6 (with VASP's single points, to correct its pressure), 3 runs (97 to 102 atoms): 5,344 to 5,650 s each on 4 vCPUs (AMD EPYC)."]}